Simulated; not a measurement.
{"material": "amorphous Si₀.₆Ti₀.₄O₂ on AlGaAs₂", "family": "amorphous insulators on silicon, germanium and other cubic channels", "design": {"channel": "AlGaAs2", "host": "Si", "guest": "Ti", "share": 0.4, "nitrogen": 0}, "what": "one cell of amorphous Si₀.₆Ti₀.₄O₂", "formula": "Ti15O74Si22", "method": "Quenched from the melt with the learned potential PET-MAD, which also gave the vibrations, and relaxed with its cell in r²SCAN (our DFT code). The gap with vibrations is from one snapshot, so its difference from the gap at rest is noisy. A gap is at Γ. It passes over one filled level for every 20 anions, and up to as many empty ones that are spread over fewer than ten atoms. The optical permittivity is from r²SCAN in VASP.", "check_against_measurements": {"summary": "This method failed its check, against internal photoemission from one group on 12 channels and photoemission from seven groups on silicon. Between channels, a change in the insulator's conduction edge over the channel's valence edge was 0.68 eV off (root mean square), where 0.5 was allowed and predicting no change gives 0.70. A change of insulator was 0.69 eV off for electrons, against 0.64, and 0.87 for holes, against 0.92. Without silica, both were about twice as far off as predicting no change. Against internal photoemission, the conduction edges of insulators other than silica lay 0.5 eV too low on silicon, on average, and 0.5 eV too high on germanium. Barriers for holes were 0.7 eV too high on average, and Al₂O₃'s and HfO₂'s on silicon 0.9 to 2.3 eV too high. Nine of the alloy channels weren't compared, SiGe among them. The channel's gap, which the barrier for electrons subtracts, is unchecked, as are the density, the permittivity and the bonds.", "properties": {}}, "caveats": ["By our own rule, a cell is partly crystallised if its cations' strongest Bragg peak is over half a perfect crystal's. Glassy ones have 0.15 to 0.4 of it, and some lie between.", "The hybrid's gaps of these glasses can miss those of real films by about 2 eV either way. Silica's is 9.9 eV against a measured 8.9 (Afanas'ev and Stesmans, 2000)."], "quench_ps": 13.8, "partly_crystallised": false, "density_g_cm3": 2.543, "optical_permittivity_zz": 2.932, "gap_ev": {"r2scan": 4.014, "hse06": 5.15, "dielectric_dependent_pbe0": 6.863, "dielectric_dependent_pbe0_with_vibrations": 6.052}, "cations": {"Si": {"anions_around": 4.0, "median_bond_angstrom": 1.621}, "Ti": {"anions_around": 4.933, "median_bond_angstrom": 1.846}}, "largest_force_left_ev_angstrom": 0.025, "structure_from_learned_potential": {"lattice_angstrom": [[11.894, 0.0, 0.0], [0.0, 11.894, 0.0], [0.0, 0.0, 11.894]], "sites_fractional": [["O", 0.211, 0.7929, 0.2835], ["O", 0.1756, 0.4806, 0.4079], ["O", 0.6862, 0.0229, 0.5639], ["O", 0.4462, 0.309, 0.2315], ["Si", 0.4507, 0.0434, 0.347], ["Si", 0.7092, 0.3009, 0.5864], ["Si", 0.7035, 0.7261, 0.3684], ["Ti", 0.5225, 0.3579, 0.3835], ["O", 0.2544, 0.8444, 0.4985], ["O", 0.3927, 0.4254, 0.4379], ["O", 0.0319, 0.312, 0.649], ["Ti", 0.5971, 0.2103, 0.1935], ["O", 0.2152, 0.1859, 0.2798], ["O", 0.8342, 0.5658, 0.7633], ["O", 0.029, 0.3149, 0.3826], ["Ti", 0.6822, 0.5147, 0.735], ["Si", 0.6515, 0.4651, 0.1853], ["O", 0.0536, 0.5632, 0.6908], ["O", 0.1376, 0.9835, 0.3665], ["Si", 0.2677, 0.4249, 0.4924], ["O", 0.1146, 0.056, 0.0614], ["Si", 0.292, 0.4843, 0.9177], ["O", 0.3524, 0.952, 0.3351], ["Si", 0.5486, 0.7042, 0.558], ["O", 0.1547, 0.6503, 0.0873], ["O", 0.6024, 0.0137, 0.7759], ["Si", 0.3109, 0.7857, 0.6072], ["O", 0.462, 0.0954, 0.2173], ["O", 0.2372, 0.5569, 0.8189], ["O", 0.1955, 0.4331, 0.9981], ["O", 0.7558, 0.4049, 0.6564], ["O", 0.6756, 0.8067, 0.8139], ["O", 0.6531, 0.5683, 0.8808], ["Si", 0.8684, 0.5823, 0.2722], ["O", 0.6654, 0.2054, 0.6756], ["O", 0.602, 0.3389, 0.5124], ["O", 0.6116, 0.618, 0.6416], ["O", 0.735, 0.848, 0.4232], ["O", 0.9924, 0.4145, 0.8384], ["Ti", 0.1333, 0.9227, 0.9838], ["Ti", 0.0029, 0.1465, 0.0987], ["Ti", 0.6627, 0.7046, 0.9279], ["O", 0.6949, 0.9605, 0.9703], ["O", 0.3514, 0.8836, 0.6951], ["O", 0.8065, 0.6376, 0.3808], ["O", 0.311, 0.2144, 0.0501], ["O", 0.9805, 0.1269, 0.2442], ["O", 0.4771, 0.0872, 0.6255], ["Ti", 0.0102, 0.6612, 0.0379], ["O", 0.1613, 0.2585, 0.8324], ["Ti", 0.3479, 0.199, 0.5593], ["Si", 0.2372, 0.8911, 0.373], ["O", 0.0316, 0.826, 0.03], ["O", 0.5602, 0.9774, 0.3902], ["O", 0.0238, 0.1276, 0.4933], ["O", 0.7803, 0.511, 0.1978], ["O", 0.6996, 0.1018, 0.1416], ["Ti", 0.2568, 0.7452, 0.146], ["Si", 0.4544, 0.3268, 0.7722], ["O", 0.2602, 0.8548, 0.0393], ["Ti", 0.0908, 0.1265, 0.3526], ["Si", 0.9631, 0.5432, 0.7932], ["Si", 0.7678, 0.0107, 0.073], ["O", 0.4058, 0.3095, 0.6459], ["O", 0.6532, 0.3404, 0.1304], ["O", 0.2537, 0.4955, 0.6081], ["Ti", 0.2912, 0.2036, 0.8995], ["O", 0.9536, 0.1928, 0.8135], ["O", 0.977, 0.5183, 0.316], ["O", 0.1355, 0.4065, 0.2064], ["Ti", 0.9363, 0.0499, 0.8547], ["Si", 0.0389, 0.2977, 0.7847], ["O", 0.4117, 0.1526, 0.4205], ["O", 0.5722, 0.5465, 0.1119], ["Si", 0.4704, 0.6231, 0.0656], ["O", 0.7856, 0.7256, 0.0228], ["O", 0.3868, 0.5532, 0.9837], ["O", 0.8174, 0.2547, 0.5158], ["Si", 0.0799, 0.4303, 0.3276], ["Si", 0.1889, 0.5795, 0.6933], ["O", 0.4131, 0.7015, 0.5716], ["Si", 0.6398, 0.9224, 0.4864], ["Si", 0.698, 0.9373, 0.8354], ["Si", 0.7971, 0.7739, 0.1481], ["O", 0.0334, 0.288, 0.0565], ["O", 0.236, 0.2911, 0.5074], ["O", 0.4345, 0.1958, 0.8225], ["O", 0.82, 0.9784, 0.7903], ["Si", 0.0872, 0.4135, 0.0785], ["O", 0.6218, 0.2286, 0.3318], ["O", 0.9908, 0.5083, 0.0733], ["Ti", 0.9692, 0.2628, 0.5198], ["O", 0.5902, 0.6805, 0.428], ["O", 0.9058, 0.6941, 0.1917], ["O", 0.0592, 0.97, 0.8489], ["O", 0.2154, 0.7094, 0.6647], ["Si", 0.6096, 0.0846, 0.6586], ["O", 0.5772, 0.8382, 0.5739], ["O", 0.8167, 0.9083, 0.1488], ["O", 0.0006, 0.6343, 0.8908], ["O", 0.5627, 0.4039, 0.7716], ["Ti", 0.3418, 0.2062, 0.1985], ["O", 0.8823, 0.0714, 0.0129], ["O", 0.2687, 0.0995, 0.6454], ["Ti", 0.3666, 0.0298, 0.7357], ["O", 0.3915, 0.6759, 0.163], ["O", 0.6003, 0.4642, 0.3123], ["O", 0.3555, 0.3744, 0.8616], ["O", 0.5303, 0.7267, 0.9996], ["O", 0.693, 0.7461, 0.2324], ["O", 0.2876, 0.0512, 0.8707]]}, "structure_after_r2scan": {"lattice_angstrom": [[11.124, 0.024, -0.066], [0.024, 11.849, 0.1], [-0.066, 0.1, 12.486]], "sites_fractional": [["O", 0.2584, 0.8064, 0.2949], ["O", 0.2173, 0.4973, 0.3883], ["O", 0.6959, 0.0217, 0.5494], ["O", 0.4358, 0.2817, 0.1722], ["Si", 0.4202, 0.0615, 0.3735], ["Si", 0.7551, 0.2964, 0.601], ["Si", 0.6969, 0.7369, 0.3494], ["Ti", 0.5428, 0.3317, 0.4083], ["O", 0.2168, 0.8222, 0.5039], ["O", 0.4166, 0.4126, 0.4709], ["O", 0.0555, 0.3174, 0.6591], ["Ti", 0.5884, 0.2137, 0.1907], ["O", 0.1957, 0.1744, 0.2661], ["O", 0.8185, 0.5788, 0.7996], ["O", 0.0264, 0.3646, 0.394], ["Ti", 0.6739, 0.5045, 0.7251], ["Si", 0.6642, 0.4542, 0.2002], ["O", 0.0451, 0.5757, 0.7025], ["O", 0.0841, 0.9412, 0.3519], ["Si", 0.2775, 0.4407, 0.4948], ["O", 0.0761, 0.0432, 0.1152], ["Si", 0.3, 0.4728, 0.9213], ["O", 0.2942, 0.0011, 0.4031], ["Si", 0.5552, 0.696, 0.5411], ["O", 0.1524, 0.6659, 0.1082], ["O", 0.5936, 0.0006, 0.7441], ["Si", 0.3064, 0.7836, 0.6015], ["O", 0.4265, 0.0746, 0.2426], ["O", 0.246, 0.5297, 0.8123], ["O", 0.1977, 0.4291, 0.003], ["O", 0.7876, 0.4065, 0.6685], ["O", 0.6791, 0.8008, 0.8114], ["O", 0.6019, 0.5685, 0.843], ["Si", 0.8829, 0.6038, 0.2749], ["O", 0.7101, 0.1911, 0.6782], ["O", 0.6406, 0.323, 0.5214], ["O", 0.6161, 0.5982, 0.616], ["O", 0.7203, 0.865, 0.3898], ["O", 0.9924, 0.4192, 0.8408], ["Ti", 0.1186, 0.937, 0.0146], ["Ti", 0.9678, 0.1536, 0.1181], ["Ti", 0.6867, 0.6774, 0.8996], ["O", 0.6588, 0.9733, 0.9447], ["O", 0.3643, 0.8921, 0.6614], ["O", 0.8165, 0.6617, 0.3745], ["O", 0.2897, 0.1507, 0.0335], ["O", 0.94, 0.1467, 0.2567], ["O", 0.4889, 0.1196, 0.6146], ["Ti", 0.0045, 0.6635, 0.04], ["O", 0.1596, 0.2501, 0.841], ["Ti", 0.3426, 0.2186, 0.5673], ["Si", 0.213, 0.887, 0.389], ["O", 0.0142, 0.8302, 0.0232], ["O", 0.5223, 0.976, 0.4171], ["O", 0.067, 0.1384, 0.4698], ["O", 0.7943, 0.5124, 0.2217], ["O", 0.6515, 0.0885, 0.1238], ["Ti", 0.27, 0.7558, 0.1576], ["Si", 0.4541, 0.3163, 0.7796], ["O", 0.2596, 0.8748, 0.0636], ["Ti", 0.0758, 0.0947, 0.3347], ["Si", 0.9629, 0.5509, 0.8081], ["Si", 0.7304, 0.0101, 0.0512], ["O", 0.3768, 0.3217, 0.6694], ["O", 0.6849, 0.3304, 0.1484], ["O", 0.2438, 0.5148, 0.5976], ["Ti", 0.2925, 0.1749, 0.891], ["O", 0.9318, 0.2102, 0.8098], ["O", 0.0138, 0.5635, 0.3077], ["O", 0.1403, 0.4098, 0.207], ["Ti", 0.9206, 0.0735, 0.8676], ["Si", 0.0376, 0.3033, 0.7855], ["O", 0.4153, 0.1879, 0.4269], ["O", 0.5819, 0.5267, 0.1167], ["Si", 0.4883, 0.6153, 0.0609], ["O", 0.8031, 0.6975, 0.0176], ["O", 0.3935, 0.5533, 0.9815], ["O", 0.8674, 0.257, 0.5312], ["Si", 0.1002, 0.455, 0.3231], ["Si", 0.1913, 0.5805, 0.6997], ["O", 0.4114, 0.7028, 0.5552], ["Si", 0.6368, 0.922, 0.4798], ["Si", 0.689, 0.9339, 0.824], ["Si", 0.7834, 0.7647, 0.1292], ["O", 0.0271, 0.2862, 0.0681], ["O", 0.2195, 0.313, 0.5103], ["O", 0.4458, 0.1821, 0.8168], ["O", 0.8222, 0.9792, 0.7955], ["Si", 0.0862, 0.4121, 0.085], ["O", 0.6126, 0.212, 0.3288], ["O", 0.9861, 0.5101, 0.0738], ["Ti", 0.0281, 0.2779, 0.5173], ["O", 0.5856, 0.6816, 0.4135], ["O", 0.9065, 0.7095, 0.1873], ["O", 0.0642, 0.0185, 0.8908], ["O", 0.2315, 0.7111, 0.6881], ["Si", 0.6273, 0.088, 0.6433], ["O", 0.6049, 0.8228, 0.5661], ["O", 0.7841, 0.8998, 0.1126], ["O", 0.0162, 0.6354, 0.8991], ["O", 0.5781, 0.3778, 0.7604], ["Ti", 0.3214, 0.1756, 0.1748], ["O", 0.851, 0.0864, 0.0126], ["O", 0.2691, 0.1098, 0.6414], ["Ti", 0.3835, 0.03, 0.719], ["O", 0.4106, 0.6808, 0.149], ["O", 0.5965, 0.4384, 0.3141], ["O", 0.3734, 0.359, 0.8831], ["O", 0.5687, 0.7081, 0.9968], ["O", 0.6798, 0.7383, 0.2182], ["O", 0.2999, 0.0293, 0.844]]}, "run_times": ["r²SCAN and HSE06 on the channel's crystal in our DFT code (8 atoms): 41 s on 16 vCPUs (AMD EPYC).", "melt, quench and vibrations of the glass with PET-MAD, 6 runs (111 atoms): 844 to 1,694 s each on 4 vCPUs (AMD EPYC, Intel Xeon).", "r²SCAN relaxation of the glass in our DFT code, 6 runs (111 atoms): 128 to 650 s each on 16 vCPUs (AMD EPYC).", "levels of the glass in our DFT code, once with HSE06 and twice with dielectric-dependent PBE0, 6 runs (111 atoms): 292 to 588 s each on 16 vCPUs (AMD EPYC, Intel Xeon).", "melt and quench of the insulator on the channel with PET-MAD, 10 runs (241 atoms): 1,156 to 1,489 s each on 16 vCPUs (AMD EPYC).", "r²SCAN relaxation of the stack in our DFT code, 10 runs (241 atoms): 225 to 850 s each on 16 vCPUs (Intel Xeon)."]}